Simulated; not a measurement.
{"formula": "P4S3", "space_group": "Pnma", "property": "relaxed structure and formation energy", "method": {"name": "r²SCAN+rVV10", "program": "dft", "known_error": "On crystals of molecules or chains in our tests, it missed measured formation enthalpies by 0.07 eV per atom and volumes by 3% on average. Its competing phases and elements may have used any of our builds. Put on one zero, their energies agreed within 0.13 meV per atom in nine of ten, but about one magnetic run in fifty ended in another state."}, "notes": ["A learned potential took the relaxation's first steps, and DFT finished it. No distortion of lower symmetry was looked for, except any that an order of spins or orbitals brings, so the crystal may be unstable against one.", "The hull is built from a list of measured and predicted phases of these elements, in the same method. Most of those were relaxed by a learned potential and then loosely by DFT, which in a few left the potential's cell as it was.", "The cohesive energy is relative to free atoms, and not to free molecules.", "A label such as P1 counts that element's sites, in the structure's order.", "In a crystal of molecules, the gap in r²SCAN+rVV10 was typically 35 to 45% narrower than by G₀W₀ in our tests."], "values": {"formation_energy_eV_per_atom": -0.152, "energy_above_hull_meV_per_atom": 4, "cohesive_energy_eV_per_atom": 3.5, "band_gap_eV": 2.55, "gap_is_direct": false, "least_direct_gap_eV": 2.6, "density_g_per_cm3": 2.15, "volume_Å3_per_atom": 24.32, "magnetic_order": "none", "dimensions_of_bonding": 0, "is_polar": false, "nearest_neighbours_Å": {"P–S": 2.1}, "neighbours": {"P1": "1 S at 2.10 Å and 2 P at 2.24 Å", "P2": "3 S at 2.11 Å", "P3": "1 S at 2.10 Å and 2 P at 2.24 and 2.25 Å", "S1": "2 P at 2.10 and 2.11 Å (103° apart)", "S2": "2 P at 2.10 and 2.11 Å (103° apart)"}, "lowest_mixture_of_other_formulas": [{"formula": "PS", "space_group": "P2_1/c", "share_of_atoms": 0.857, "formation_energy_eV_per_atom": -0.182, "structure_is_by_analogy": true}, {"formula": "P", "share_of_atoms": 0.143}], "energy_above_that_mixture_meV_per_atom": 4}, "measured": ["Measured on P4S3 (phase not stated): density 2.03 g/cm³ (290 K, orthorhombic).", "Measured on P4S3 (orthorhombic, Pnma): formation enthalpy -154.4 kJ/mol (298 K).", "Measured on P4S3 (A): formation enthalpy -53.5 kcal/mol (298 K)."], "structure": {"cell": {"a": 10.842, "b": 9.792, "c": 6.415}, "sites": [["P", "4c", 0.0825, 0.25, 0.1072], ["P", "4c", 0.3314, 0.25, 0.6827], ["P", "8d", 0.0681, 0.635, 0.7313], ["S", "4c", 0.5254, 0.25, 0.7058], ["S", "8d", 0.1912, 0.5854, 0.9731]], "relaxed_in": "r²SCAN+rVV10", "before_relaxation": {"source": "a calculated one from the Materials Project", "space_group": "Pnma", "cell": {"a": 11.111, "b": 9.933, "c": 6.828}, "sites": [["P", "4c", 0.0628, 0.25, 0.0898], ["P", "4c", 0.3087, 0.25, 0.6549], ["P", "8d", 0.0776, 0.6372, 0.7432], ["S", "4c", 0.4961, 0.25, 0.6972], ["S", "8d", 0.2059, 0.5883, 0.9564]]}}, "notes_on_the_results": {"notes": ["Through their 1 S, P1 and P3 each share a corner with 1 P (P–S–P 103°). Through its 3 S, P2 shares corners with 3 P (P–S–P 103°).", "The strongest bonds, judged by their lengths, form separate P₄S₃ groups, and the shortest contact between those is P–S at 3.39 Å.", "The formation energy is relative to black P (measured enthalpies usually start from red P or else from white P, which lies higher) and orthorhombic S₈.", "The PS in the mixture lies 24 meV per atom below a measured form, which is in space group C2/c (COD 2106562).", "Another structure of this formula, one from the Materials Project in space group Pnma too, lies 1 meV per atom below the crystal, which counts as a tie, and has nearly the same volume.", "No moments survive from a start with parallel spins.", "The band gap is indirect, from the zone-boundary point k = (0, 0, 0.5) to the zone-boundary point k = (0.5, 0, 0.5). At their nearest, the two edges' k-points lie 0.29 Å⁻¹ apart. The least direct gap lies at the zone-boundary point k = (0.5, 0, 0.5). Here k is in the reciprocal axes of the conventional cell."]}, "run_times": {"relaxation_and_ground_state": ["r²SCAN+rVV10 single point (28 atoms, 12 k-points, spin-polarised): 21 s on 4 vCPUs (Intel Xeon 6975P-C).", "r²SCAN+rVV10 relaxation, 2 runs (28 atoms): 14 s (12 k-points, 9 steps) and 14 s (16 k-points, 4 steps) on 16 vCPUs.", "r²SCAN+rVV10 relaxation (28 atoms, 60 k-points, 2 steps): 22 s on 4 vCPUs (AMD EPYC 9R14).", "r²SCAN+rVV10 single point with band energies, 3 runs (28 atoms, 16 k-points): from 30 s (bands at 7 k-points) to 54 s (bands at 43 k-points) on 4 vCPUs, summing to 2.0 min.", "Together these used 18 vCPU-minutes."]}}